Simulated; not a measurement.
{"formula": "HfTiFe2", "space_group": "P4/mmm", "property": "relaxed structure and formation energy", "method": {"name": "r²SCAN", "program": "dft", "known_error": "On alloys and other crystals with few anions or none in our tests, it missed measured formation enthalpies by 0.05 eV per atom and volumes by 1.5% on average. Its competing phases and elements may have used any of our builds. Put on one zero, their energies agreed within 0.13 meV per atom in nine of ten, but about one magnetic run in fifty ended in another state."}, "notes": ["A learned potential took the relaxation's first steps, and DFT finished it. No distortion of lower symmetry was looked for, except any that an order of spins or orbitals brings, so the crystal may be unstable against one.", "The values with spin–orbit coupling rest on a further run, with no atom moved. All the others leave it out.", "The hull is built from a list of measured and predicted phases of these elements, in the same method. Most of those were relaxed by a learned potential and then loosely by DFT, which in a few left the potential's cell as it was.", "In our tests the cohesive energies of 22 transition metals missed by 0.4 eV per atom on average, and a compound carries its elements' errors in proportion.", "The states at the Fermi level are averaged over about 0.1 eV.", "The formation energy is relative to hcp Hf, ω-Ti (lower in r²SCAN than its usual form) and ferromagnetic bcc Fe.", "Our list of phases has no other structure of this formula, so none was compared.", "r²SCAN puts the magnetic metals Cr, Fe and Co too low in energy beside many of their compounds, so one that has been made can seem unstable, most of all where that element is among its competing phases. In our tests, the formation energies of CoSb, Co₂P, Zr₂Co, HfCo₂, FeGe, FeSi and Cr₃Si lay about 0.1 to 0.2 eV per atom above measured ones, but those of Pt's alloys with Cr or Fe (CrPt₃, FePt, FePt₃ and Fe₃Pt) lay about as far below."], "structure": {"cell": {"a": 3.034, "c": 6.071}, "sites": [["Hf", "1a", 0, 0, 0], ["Ti", "1b", 0, 0, 0.5], ["Fe", "2h", 0.5, 0.5, 0.2634]], "relaxed_in": "r²SCAN", "before_relaxation": {"source": "a calculated one from the Alexandria database", "space_group": "P4/mmm", "cell": {"a": 3.046, "c": 6.098}, "sites": [["Hf", "1a", 0, 0, 0], ["Ti", "1b", 0, 0, 0.5], ["Fe", "2h", 0.5, 0.5, 0.2636]]}}, "values": {"formation_energy_eV_per_atom": -0.141, "energy_above_hull_meV_per_atom": 69, "cohesive_energy_eV_per_atom": 5.24, "band_gap_eV": 0.0, "states_at_fermi_level_per_eV_per_atom": 0.17, "unenhanced_sommerfeld_coefficient_mJ_per_K2_per_mol_of_atoms": 0.41, "density_g_per_cm3": 10.04, "volume_Å3_per_atom": 13.97, "magnetic_order": "none", "formation_energy_with_spin_orbit_eV_per_atom": -0.149, "band_gap_with_spin_orbit_eV": 0.0, "states_at_fermi_level_with_spin_orbit_per_eV_per_atom": 0.17, "dimensions_of_bonding": 3, "is_polar": false, "nearest_neighbours_Å": {"Ti–Fe": 2.58, "Hf–Fe": 2.68}, "neighbours": {"Hf": "8 Fe at 2.68 Å, 4 Hf at 3.03 Å and 2 Ti at 3.04 Å", "Ti": "8 Fe at 2.58 Å, 4 Ti at 3.03 Å and 2 Hf at 3.04 Å", "Fe": "4 Ti at 2.58 Å, 4 Hf at 2.68 Å and 5 Fe (1 at 2.87 and 4 at 3.03 Å)"}, "lowest_mixture_of_other_formulas": [{"formula": "TiFe", "space_group": "Pm-3m", "share_of_atoms": 0.5, "formation_energy_eV_per_atom": -0.228, "structure_is_from": "the Materials Project"}, {"formula": "HfFe2", "space_group": "Fd-3m", "share_of_atoms": 0.375, "formation_energy_eV_per_atom": -0.256, "structure_is_from": "the Materials Project"}, {"formula": "Hf", "share_of_atoms": 0.125}], "energy_above_that_mixture_meV_per_atom": 69}, "notes_on_the_results": {"notes": ["This is the lowest state found from 15 collinear starts. With the two compared states relaxed and with the full k-points, the best magnetic state is ferrimagnetic, with moments of up to 1.8 μB, and lies 14.8 meV per Ti or Fe atom higher.", "Its electrons could fill whole bands, but these overlap the next by at least 0.91 eV."]}, "run_times": {"relaxation_and_ground_state": ["The learned potential PET-OMat, first guess at the structure, which DFT may not use (4 atoms): 9 s on 4 vCPUs (AMD EPYC).", "r²SCAN single point, 3 runs (4 atoms, spin-polarised): from 16 s (192 k-points) to 37 s (648 k-points, light settings) on 4 vCPUs (Intel Xeon), summing to 84 s.", "r²SCAN relaxation, 3 runs (4 atoms, spin-polarised): from 19 s to 29 s (both of those: 648 k-points, 4 steps) on 4 vCPUs, summing to 73 s.", "r²SCAN relaxation, 2 runs (4 atoms, 6 steps): 17 s (3,872 k-points) and 27 s (3,584 k-points, spin-polarised) on 16 vCPUs.", "r²SCAN single point, 18 runs (light settings): from 8 s (4 atoms, 810 k-points) to 60 s (8 atoms, 392 k-points, spin-polarised) on 4 vCPUs, summing to 7.5 min.", "r²SCAN single point with band energies (4 atoms, 810 k-points, bands at 337 k-points): 12 s on 4 vCPUs (Intel Xeon).", "r²SCAN single point with density of states (4 atoms, 2,744 k-points): 18 s on 4 vCPUs (Intel Xeon).", "r²SCAN+SOC single point with density of states (4 atoms, 2,744 k-points): 16 s on 16 vCPUs (AMD EPYC).", "Together these used 59 vCPU-minutes."]}}